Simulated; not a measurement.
{"formula": "Ba4LaIr3O12", "space_group": "C2/m", "property": "band gap", "method": {"name": "HSE06, without phonons or spin–orbit coupling", "program": "The DFT code (and the DFT code for the ground state's spin–orbit coupling)", "known_error": "In our one test on a magnet of a 4d or 5d metal HSE06's gap was about 2 eV wider than the measured one, and in 44 magnetic insulators of 3d metals it missed by 0.7 eV on average."}, "notes": ["HSE06's band edges were sought on its k-mesh, at points where the ground state's bands lie at or near their edges, and where its own levels pointed to a narrower gap. So a place that symmetry doesn't fix is usually taken from those bands, and is only rough.", "Spin–orbit coupling, which is left out, may change this gap.", "An atomic sphere holds only a third to three quarters of a 4d or 5d ion's spin.", "Coordinates of k are in the reciprocal axes of the conventional cell.", "The remaining notes are on the crystal's structure and ground state.", "The magnetic orders were compared without spin–orbit coupling, which is strong on Ir, and can change which is lowest.", "r²SCAN can choose the wrong magnetic order, or give one to a crystal that really has none."], "caution": "Some of these results are doubtful; see the notes after them.", "structure": {"cell": {"a": 10.251, "b": 5.995, "c": 10.751, "beta": 111.83}, "sites": [["Ba", "4i", 0.1281, 0, 0.3905], ["Ba", "4i", 0.2732, 0, 0.8428], ["La", "2a", 0, 0, 0], ["Ir", "2d", 0, 0.5, 0.5], ["Ir", "4i", 0.4324, 0, 0.2482], ["O", "4i", 0.2473, 0, 0.1127], ["O", "4i", 0.374, 0, 0.6061], ["O", "8j", 0.0111, 0.2641, 0.8465], ["O", "8j", 0.1129, 0.2637, 0.6328]], "relaxed_in": "r²SCAN", "starting_structure": "a guess, made by putting other elements into another crystal's structure, and relaxing or resizing it with learned potentials"}, "values": {"band_gap_eV": 1.32, "gap_type": "indirect, but nearly direct", "valence_top_at": "near k = (0, 0.44, 0.5)", "conduction_bottom_at": "near k = (0, 0.22, 0)", "least_direct_gap_eV": 1.35, "least_direct_gap_at": "near k = (0, 0.33, 0.5)", "band_gap_with_spin_orbit_eV": null, "sizes_of_the_largest_moments_within_atomic_spheres_μB": {"Ir": 0.62, "O": 0.15}}, "ground_state": {"method": "r²SCAN", "program": "The DFT code, and the DFT code for spin–orbit coupling, in r²SCAN's locally collinear form", "energy_above_hull_meV_per_atom": 0, "band_gap_eV": 0.14, "band_gap_with_spin_orbit_eV": 0.2, "magnetic_order": "antiferromagnetic"}, "notes_on_the_results": {"notes": ["HSE06 can hold up moments and open a false gap in a compound of a 4d or 5d metal that is really a metal, as many ruthenates and molybdates are.", "HSE06 with spin–orbit coupling isn't set up here for magnets. The change that the coupling makes in r²SCAN would leave a gap of 1.37 eV, but what it does to this partly filled shell there needn't hold in HSE06.", "The remaining notes are on the crystal's structure and ground state.", "The two runs' gaps are 0.20 eV with the coupling and 0.16 eV without it. The gap with the coupling is given as it stands, so its difference from the ground state's own gap includes the change of PAW data. The spins' common axis was held where it started, and another may be lower in energy.", "With spin–orbit coupling, Ir's spin density can point many ways within each atom, and r²SCAN has no unique form for that. The run with it takes the locally collinear form, which follows the spin's direction at each point. The gap and Ir's spin can depend strongly on that choice, and on the code. The projected form, which is the DFT code's default and takes only the spin along one axis, tends to give narrower gaps, and the multicollinear form wider ones. None is known to be the most accurate."]}, "run_times": {"this_property": ["HSE06 single point with band energies, 2 runs (20 atoms, 24 k-points, spin-polarised): 2.2 min (bands at 8 k-points) and 2.6 min (bands at 9 k-points) on 16 vCPUs (AMD EPYC)."]}}